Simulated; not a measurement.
{"formula": "Sr2NdCu2NbO8", "space_group": "I4/mcm", "property": "dielectric response", "method": {"name": "r²SCAN finite displacements for the vibrations and the Born charges, by forces and Berry phases, and HSE06 perturbation theory for the electronic permittivity, at 0 K, in its magnetic order", "program": "our DFT code", "known_error": "In our tests of this method on magnetic insulators in which HSE06 gave a value, most of them with a U, the electronic permittivity was typically 5% from the measured one (12 crystals, whose mean errors reached 10%), and the static one typically 7% (15, many measured at room temperature, whose mean errors reached 21%), but no tested crystal had 4f in the core."}, "notes": ["Perturbation theory here doesn't take r²SCAN with spin, so the electronic permittivity is HSE06's, on the same structure.", "The indices and the reflectance, at normal incidence, hold well below the gap and above the vibrations, and the polarisability is by Clausius and Mossotti's relation. A single permittivity is a mean over directions, and the single index and the reflectance follow from the mean electronic permittivity. The principal indices are listed lowest first, and the birefringence is their spread.", "Tensors have x along a and y in the plane of a and b, and a Born tensor is that of the atom at its site's listed position, with a row for each direction of the field. An element's sites are numbered in the structure's order.", "The listed frequencies are harmonic, at Γ and transverse, with each degenerate set given once, and a negative one is imaginary. Stability away from Γ wasn't calculated.", "The remaining notes are on the crystal's structure and ground state.", "Nd is calculated as trivalent, with its 4f electrons held in the core, so their moment and levels are left out. Its PAW file is pslibrary's, regenerated with an added f projector that was set by agreement with VASP.", "r²SCAN can choose the wrong magnetic order, or give one to a crystal that really has none."], "caution": "Some of these results are doubtful; see the notes after them.", "values": {"static_permittivity": null, "electronic_permittivity": 4.78, "ionic_permittivity": null, "refractive_index": 2.19, "principal_refractive_indices": [2.085, 2.236, 2.236], "birefringence": 0.15, "reflectance_below_the_gap": 0.139, "electronic_polarisability_Å3_per_formula_unit": 23.5, "static_permittivity_tensor": null, "electronic_permittivity_tensor": [[5.0, 0, 0], [0, 5.0, 0], [0, 0, 4.35]], "born_charges_e": [{"site": "Sr", "mean": 2.65, "tensor": [[2.5, 0.1, 0], [0.1, 2.5, 0], [0, 0, 2.94]]}, {"site": "Nd", "mean": 3.95, "tensor": [[4.03, 0, 0], [0, 4.03, 0], [0, 0, 3.81]]}, {"site": "Cu", "mean": 2.03, "tensor": [[2.41, 0.01, 0], [-0.01, 2.41, 0], [0, 0, 1.27]]}, {"site": "Nb", "mean": 7.68, "tensor": [[8.07, -1.08, 0], [1.08, 8.07, 0], [0, 0, 6.91]]}, {"site": "O1", "mean": -2.79, "tensor": [[-1.95, 0.09, 0], [-0.09, -1.95, 0], [0, 0, -4.48]]}, {"site": "O2", "mean": -3.09, "tensor": [[-3.9, 2.12, 0], [2.12, -3.9, 0], [0, 0, -1.47]]}, {"site": "O3", "mean": -2.31, "tensor": [[-2.55, 0.46, -0.01], [0.46, -2.55, -0.01], [-0.01, -0.01, -1.81]]}], "infrared_active_frequencies_cm-1": [-100, 76, 102, 113, 135, 140, 153, 162, 196, 227, 227, 282, 295, 299, 337, 377, 436, 517, 574, 629], "permittivity_that_each_adds": null, "other_optical_frequencies_cm-1": [61, 81, 97, 117, 125, 129, 143, 146, 151, 151, 160, 165, 173, 200, 247, 269, 281, 284, 284, 303, 311, 376, 408, 416, 417, 421, 422, 448, 506, 516, 549, 572, 573, 612, 614, 716, 851], "highest_polar_longitudinal_frequency_cm-1": 760}, "structure": {"cell": {"a": 5.487, "c": 23.42}, "sites": [["Sr", "8g", 0, 0.5, 0.099], ["Nd", "4b", 0, 0.5, 0.25], ["Cu", "8f", 0, 0, 0.1779], ["Nb", "4c", 0, 0, 0], ["O", "8f", 0, 0, 0.0832], ["O", "8h", 0.1852, 0.6852, 0], ["O", "16l", 0.2484, 0.7484, 0.3162]], "relaxed_in": "r²SCAN", "starting_structure": "a calculated one from the Open Quantum Materials Database"}, "ground_state": {"method": "r²SCAN", "program": "our DFT code", "energy_above_hull_meV_per_atom": 0, "magnetic_order_without_4f_moments": "antiferromagnetic"}, "notes_on_the_results": {"notes": ["The static permittivity is too unsure to count as a result. A vibration at Γ is imaginary, at 100i cm⁻¹, so in r²SCAN the crystal would distort, unless zero-point motion or heat holds it. The ions' response holds only at a minimum. Moving the atoms along the vibration at 100i cm⁻¹ would lower the space group to Ima2 or Fmm2, or further, depending on how its components are combined. From the electrons and the real vibrations alone, the static permittivity would be 22.7 in the plane of a and b and 21.7 along c, with a mean of 22.4. That leaves out a polar vibration that came out imaginary or at zero, so a real crystal's value may be far higher for a field along that vibration's dipole.", "The lowest optical vibration's kinetic energy is 50% Nb and 46% O, and the highest one's 100% O.", "By site, the lowest vibration's kinetic energy is 50% Nb, 32% O1 and 13% O2.", "Where the gap without exact exchange is narrow or closed, as it is here, HSE06's electronic permittivity can be far off.", "Whether it has a gap depends on its magnetic state, since it is a metal in at least one other that was tried.", "The structure's symmetry forbids piezoelectricity.", "A comparison in PBEsol, with a U of 7 eV on Cu, on the crystal relaxed again, gave no result. One of its runs stopped before its end. That relaxation, and any run in PBEsol with phonons or Berry phases, count in this record's times, but not in its values.", "The remaining notes are on the crystal's structure and ground state.", "Without a U, the gap in r²SCAN of a compound with moments on an open d shell can be several times too narrow."]}, "run_times": {"this_property": ["Our DFT code, r²SCAN finite-difference Γ-point phonons with their ground state (28 atoms, 64 k-points, spin-polarised): 38 min on 16 vCPUs (Intel Xeon).", "Our DFT code, r²SCAN single point with Berry-phase polarisation, 21 runs (28 atoms, 7×7×7 k-mesh, spin-polarised): 46 s to 6.9 min each on 16 vCPUs, summing to 64 min.", "Our DFT code, HSE06 single point (28 atoms, 25 k-points, spin-polarised): 12 min on 16 vCPUs (Intel Xeon).", "Our DFT code, HSE06 DFPT permittivity and Born charges with their ground state (28 atoms, 25 k-points, spin-polarised): 26 min on 32 vCPUs (Intel Xeon).", "Our DFT code, PBEsol+U single point, 2 runs (28 atoms, 25 k-points, spin-polarised): 35 to 36 s each on 4 vCPUs (AMD EPYC).", "Our DFT code, PBEsol+U single point (28 atoms, 147 k-points, spin-polarised): 56 s on 16 vCPUs (Intel Xeon).", "Our DFT code, PBEsol+U search for the lowest filling of the orbitals (28 atoms, 9 k-points, spin-polarised, light settings): 12 s on 4 vCPUs (AMD EPYC).", "Our DFT code, PBEsol+U relaxation (28 atoms, 25 k-points, spin-polarised, 8 steps): 78 s on 16 vCPUs (AMD EPYC).", "Our DFT code, PBEsol+U single point with band energies, 3 runs (28 atoms, 147 k-points, spin-polarised): from 32 s (bands at 15 k-points) to 60 s (bands at 81 k-points) on 16 vCPUs (AMD EPYC), summing to 2.2 min.", "Our DFT code, PBEsol+U DFPT Γ-point phonons, permittivity and Born charges with their ground state, unfinished (28 atoms, 64 k-points, spin-polarised): 2.2 h on 16 vCPUs (Intel Xeon).", "Together these used 81 vCPU-hours."]}}